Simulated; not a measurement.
{"formula": "ZnIr2Te4", "space_group": "Fd-3m", "property": "refractive index and optical absorption", "method": {"name": "r²SCAN+rVV10 by independent particles, moved to HSE06's gap, without excitons, local fields, phonons or spin–orbit coupling", "program": "dft", "known_error": "In our tests on 54 crystals with direct gaps over 1.2 eV, it missed the refractive index measured below the gap by 3% on average, while Abbe numbers were about a quarter too high, and absorption near the edge was often only half the measured."}, "notes": ["If p, d or f levels of Ir and Te form a band edge, spin–orbit coupling mixes them, which can brighten a weak or forbidden transition, though not one that parity forbids.", "The onsets share the error of HSE06's gap. In our tests on nine compounds of Pd, Pt or Ir without moments, none an oxide, fluoride or chloride, HSE06 missed the measured gap by 0.3 eV on average, either way.", "Coordinates of k are in the reciprocal axes of the conventional cell.", "The remaining notes are on the crystal's structure and ground state.", "Without spin–orbit coupling, a narrow gap in r²SCAN+rVV10 of a compound of Sb, Te, Hg or Tl can be too wide as well as too narrow.", "With spin–orbit coupling a gap in r²SCAN+rVV10 is usually too narrow, so it needn't be nearer the real one than the gap without."], "caution": "Some of these results are doubtful; see the notes after them.", "values": {"refractive_index_at_long_wavelengths": 3.65, "electronic_permittivity": 13.3, "refractive_index_at_589_nm": 4.47, "abbe_number": null, "onset_of_direct_absorption_at_1_per_μm_eV": 1.43, "onset_above_band_gap_eV": 0.39, "onset_of_direct_absorption_at_10_per_μm_eV": 1.91, "direct_absorption_at_589_nm_per_μm": 17, "efficiency_of_an_ideal_solar_cell_0.5_μm_thick_by_direct_absorption_percent": 21.5}, "structure": {"origin_choice": 2, "cell": {"a": 11.193}, "sites": [["Zn", "8a", 0.125, 0.125, 0.125], ["Ir", "16d", 0.5, 0.5, 0.5], ["Te", "32e", 0.2634, 0.2634, 0.2634]], "relaxed_in": "r²SCAN+rVV10", "starting_structure": "a calculated one from the Open Quantum Materials Database"}, "ground_state": {"method": "r²SCAN+rVV10", "program": "dft", "energy_above_hull_meV_per_atom": 48, "magnetic_order": "none"}, "notes_on_the_results": {"notes": ["Every transition is moved up by 0.55 eV, which makes the least direct gap 1.40 eV, as in HSE06. The band gap in HSE06 is 1.04 eV, and without phonons nothing is absorbed between the two.", "The transition across r²SCAN+rVV10's least direct gap, at a point near k = (0.76, 0, 0), is forbidden or nearly so: its Kane energy 2|p|²/m is under 0.01 eV. The first transition at that point whose mean Kane energy is 1 eV or more lies 0.49 eV higher.", "Up to 8 eV, the mean ε₂, smoothed by 0.1 eV, has peaks of 18 at 2.9 eV, 17 at 3.5 eV and 13 at 5.4 eV.", "Light of 589 nm lies above the direct gap, so the index there is the real part of a complex one, which we haven't tested and which can change fast with the wavelength. The index rises by 0.2052 from 656 to 486 nm, for an Abbe number of 16.9, which doesn't count, since the crystal absorbs at or near those wavelengths.", "Sunlight (AM1.5G) offers 46.2 mA/cm² above the band gap of 1.04 eV, of which a film 500 nm thick on a mirror, with no reflection at its front, absorbs 31.8 by direct transitions. With only the radiative loss of a perfect absorber with that gap, a film's efficiency would be 21.5%. With so indirect a gap a real film also absorbs with a phonon's help, as silicon does, and could be far more efficient.", "Spin–orbit coupling, which is left out, narrows the least direct gap by 0.28 eV, and may move the onsets by as much. A solar cell's efficiency could be far from this one."]}, "run_times": {"this_property": ["HSE06 single point with band energies (14 atoms, 4×4×4 k-mesh, bands at 4 k-points): 44 s on 16 vCPUs (AMD EPYC).", "HSE06 single point (14 atoms, 4×4×4 k-mesh): 38 s on 16 vCPUs (AMD EPYC).", "r²SCAN+rVV10 single point with independent-particle optics (14 atoms, 5×5×5 k-mesh, 194 bands, k·p interpolation between the k-points): 57 s on 4 vCPUs (AMD EPYC).", "r²SCAN+rVV10 single point with independent-particle optics (14 atoms, 5×5×5 k-mesh, 1 k-point for the optics, 42 empty bands): 31 s on 4 vCPUs (AMD EPYC).", "Together these used 28 vCPU-minutes."]}}